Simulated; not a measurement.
{"material": "amorphous Ti₄₅Hf₃₄Nb₂₁ oxide", "family": "optical oxide films and glasses", "design": {"base": "Ti", "second": "Hf", "second_percent": 34, "third": "Nb", "third_percent": 21, "fourth": null, "fourth_percent": 0}, "nominal_atomic_percent": {"Hf": 10.95, "Nb": 6.76, "O": 67.79, "Ti": 14.49}, "method": "One cell of this glass, which learned potentials quenched from the melt and DFT then relaxed. One cell's values scatter about the glass's. Springs kept the hot anions from pairing. So fast a quench leaves more disorder than a real glass has, and the composition may really crystallise or unmix. VASP then calculated the cells in r²SCAN+rVV10 at one k-point, without spin. A cell counts as relaxed if no force is over 0.15 eV/Å. A learned potential proposes how the ions follow a strain or a field, and directions in which it slides are pinned. That can leave one cell's modulus a fifth too high. The moduli are Voigt's averages, an upper bound. Neighbours are counted within 1.32 times the cation's usual distance to its three nearest anions, and their means are over the cations. The mean bond length averages each kind of bond's median. The formation energy is from the elements' crystals and molecules, whose runs had their own cutoff and k-meshes, with no correction. The electrons' responses are plain r²SCAN's. The spectrum is of independent electrons on a finer mesh, with the empty bands raised by HSE06's shift. Tauc's line is fitted where α is 30,000 to 200,000 per cm, and no gap is given where it ends well below the cells' lowest transitions. The index is at 633 nm, from ε∞ in a finite field, with that spectrum's dispersion.", "check_against_measurements": {"summary": "Against measurements on dense films and bulk glasses of oxides and oxynitrides, this method's mean error, and its root-mean-square error in a change, were: density 1% low and 5% (45 cases); Young's modulus 18% low and 21% (29 cases); index 1% high and 3% (34 cases); dielectric constant κ 3% low and 37% (76 cases); Tauc gap 13% low and 23% (31 cases, and 1 with no value). Over amorphous materials of all sorts, they were 1% high and 2% for 50 bond lengths, and 1% high and 13% for 53 coordination numbers. No formation energy or thermal conductivity was compared.", "properties": {"density": {"bar": "met", "least_change_taken_as_resolved": "12%"}, "Young's modulus": {"bar": "missed, with an error in a change of 21% (23% among films), against a bar of 11% and 64% for predicting no change", "least_change_taken_as_resolved": "26%"}, "refractive index": {"bar": "missed, with an error in a change of 4.1% among films, against a bar of 3.5% and 19% for predicting no change", "least_change_taken_as_resolved": "7%"}, "dielectric constant κ": {"bar": "missed, with an error in a change of 37% (45% among films), against a bar of 15% and 90% for predicting no change", "least_change_taken_as_resolved": "57%"}, "Tauc gap": {"bar": "missed, with an error in a change of 23%, against a bar of 9% and 39% for predicting no change", "least_change_taken_as_resolved": "26%"}, "mean bond length": {"bar": "missed, with an error in a change of 2.7% among films, against a bar of 2% and 22% for predicting no change", "least_change_taken_as_resolved": "4%"}, "mean coordination number": {"bar": "missed, with an error in a change of 13% (15% among films), against a bar of 10% and 69% for predicting no change", "least_change_taken_as_resolved": "17%"}}}, "atoms_in_the_cell": {"Hf": 11, "Nb": 8, "O": 70, "Ti": 14}, "density_g_per_cm3": 6.203, "youngs_modulus_gpa": 131.163, "mean_coordination": 6.091, "mean_bond_length_angstrom": 2.022, "formation_energy_ev_per_atom": -3.323, "bulk_modulus_gpa": 113.835, "shear_modulus_gpa": 50.14, "failures": [], "structure_from_the_learned_potential": {"cubic_cell_side_angstrom": 10.648, "positions_angstrom": {"Hf": [[3.321, 8.676, 4.841], [5.096, 4.59, 0.774], [0.657, 10.219, 3.425], [3.903, 9.794, 1.561], [7.575, 6.72, 10.62], [2.68, 0.686, 7.463], [10.444, 4.369, 0.185], [1.086, 4.864, 7.407], [0.226, 9.298, 6.49], [8.597, 4.107, 2.816], [7.646, 4.407, 8.22]], "Nb": [[9.954, 9.302, 9.587], [1.028, 1.377, 0.447], [6.334, 1.549, 7.394], [3.537, 1.535, 3.909], [2.576, 6.667, 1.356], [6.372, 5.415, 5.387], [2.936, 5.304, 4.149], [4.069, 5.328, 8.438]], "O": [[6.376, 5.236, 9.892], [6.629, 7.069, 4.461], [8.471, 6.304, 8.787], [2.373, 6.404, 8.229], [9.66, 6.053, 3.485], [1.616, 6.317, 3.169], [3.566, 5.848, 10.577], [0.951, 8.55, 8.383], [0.555, 0.418, 7.554], [0.851, 4.479, 9.258], [9.401, 7.922, 5.452], [3.48, 7.93, 2.495], [7.703, 1.78, 3.542], [0.173, 8.593, 2.292], [3.166, 6.796, 5.339], [8.57, 10.567, 10.073], [3.672, 5.234, 2.288], [10.043, 10.574, 4.957], [4.508, 7.411, 8.694], [0.083, 0.679, 1.904], [0.994, 2.713, 6.632], [8.081, 7.836, 1.942], [4.836, 0.595, 2.688], [8.654, 3.885, 9.919], [7.326, 4.365, 4.291], [3.465, 9.733, 8.44], [9.98, 3.245, 4.019], [4.561, 1.587, 8.11], [3.101, 4.314, 7.249], [6.586, 3.236, 6.676], [7.231, 2.268, 8.934], [9.528, 7.828, 10.612], [9.254, 8.985, 7.796], [2.626, 3.382, 3.983], [7.711, 9.681, 4.133], [6.338, 10.393, 8.523], [6.77, 8.369, 9.803], [2.218, 9.808, 6.164], [2.324, 1.651, 9.344], [7.044, 1.159, 0.854], [10.645, 6.494, 6.795], [4.719, 4.939, 4.723], [2.747, 10.153, 3.382], [6.97, 8.074, 6.928], [5.058, 2.659, 3.806], [8.051, 5.587, 6.464], [4.779, 9.023, 6.324], [2.735, 0.819, 1.04], [1.155, 4.975, 5.195], [0.704, 10.187, 10.319], [6.742, 3.759, 1.823], [3.732, 1.161, 5.666], [0.729, 6.2, 0.853], [5.863, 9.205, 1.375], [5.64, 5.434, 7.338], [6.567, 0.303, 5.877], [6.012, 6.449, 1.505], [5.188, 8.915, 3.903], [10.198, 1.9, 9.633], [2.744, 8.364, 0.2], [4.621, 2.641, 1.079], [9.28, 2.832, 1.343], [1.067, 8.361, 4.713], [4.372, 3.733, 9.568], [4.815, 0.175, 10.498], [8.908, 5.492, 1.199], [1.204, 3.167, 0.976], [9.578, 3.803, 7.532], [8.667, 1.341, 6.716], [1.467, 1.38, 4.136]], "Ti": [[2.655, 8.174, 8.988], [0.125, 6.712, 4.828], [9.913, 7.155, 1.889], [3.999, 1.848, 10.11], [6.627, 10.19, 10.44], [6.127, 2.053, 2.439], [0.882, 3.014, 4.776], [8.741, 7.167, 7.088], [10.078, 2.032, 7.633], [6.394, 7.852, 2.575], [6.443, 8.99, 5.269], [8.447, 2.06, 10.526], [8.214, 0.644, 4.86], [5.57, 8.729, 8.028]]}}, "structure_relaxed_by_dft": {"cubic_cell_side_angstrom": 10.638, "positions_angstrom": {"Hf": [[3.311, 8.656, 4.841], [5.097, 4.6, 0.778], [0.656, 10.204, 3.426], [3.911, 9.772, 1.595], [7.562, 6.73, 10.594], [2.69, 0.667, 7.471], [10.47, 4.358, 0.155], [1.072, 4.881, 7.378], [0.235, 9.272, 6.487], [8.595, 4.142, 2.786], [7.645, 4.416, 8.217]], "Nb": [[9.945, 9.328, 9.579], [1.029, 1.352, 0.498], [6.358, 1.554, 7.379], [3.524, 1.522, 3.911], [2.574, 6.67, 1.36], [6.381, 5.359, 5.388], [2.917, 5.292, 4.156], [4.057, 5.327, 8.42]], "O": [[6.382, 5.224, 9.88], [6.648, 7.041, 4.464], [8.464, 6.296, 8.77], [2.343, 6.393, 8.252], [9.646, 6.039, 3.459], [1.598, 6.297, 3.156], [3.587, 5.865, 10.565], [0.978, 8.581, 8.39], [0.548, 0.418, 7.55], [0.897, 4.392, 9.217], [9.376, 7.911, 5.422], [3.452, 7.92, 2.529], [7.669, 1.731, 3.54], [0.236, 8.56, 2.266], [3.072, 6.783, 5.359], [8.549, 10.56, 10.078], [3.663, 5.239, 2.286], [10.027, 10.558, 4.962], [4.497, 7.381, 8.641], [0.016, 0.656, 1.913], [1.006, 2.693, 6.626], [8.103, 7.843, 1.92], [4.849, 0.6, 2.712], [8.672, 3.886, 9.89], [7.331, 4.318, 4.279], [3.529, 9.705, 8.431], [9.952, 3.233, 3.999], [4.56, 1.594, 8.095], [3.094, 4.347, 7.182], [6.584, 3.239, 6.632], [7.215, 2.305, 8.918], [9.515, 7.827, 10.57], [9.252, 8.975, 7.79], [2.616, 3.376, 4.02], [7.689, 9.638, 4.123], [6.346, 10.416, 8.531], [6.699, 8.36, 9.786], [2.223, 9.775, 6.193], [2.346, 1.606, 9.369], [7.015, 1.186, 0.835], [0.017, 6.557, 6.788], [4.718, 5.006, 4.687], [2.758, 10.134, 3.413], [6.949, 8.084, 6.938], [5.039, 2.688, 3.81], [8.051, 5.591, 6.454], [4.767, 8.991, 6.306], [2.696, 0.796, 1.151], [1.099, 4.961, 5.184], [0.722, 10.178, 10.319], [6.747, 3.761, 1.806], [3.721, 1.137, 5.664], [0.747, 6.194, 0.803], [5.878, 9.202, 1.396], [5.64, 5.407, 7.329], [6.554, 0.282, 5.873], [6.031, 6.451, 1.513], [5.183, 8.884, 3.887], [10.192, 1.894, 9.629], [2.774, 8.365, 0.21], [4.606, 2.647, 1.076], [9.281, 2.845, 1.331], [1.055, 8.386, 4.696], [4.354, 3.74, 9.548], [4.789, 0.176, 10.511], [8.91, 5.5, 1.152], [1.214, 3.157, 0.995], [9.587, 3.804, 7.485], [8.628, 1.327, 6.741], [1.462, 1.379, 4.094]], "Ti": [[2.662, 8.154, 8.988], [0.122, 6.718, 4.793], [9.922, 7.156, 1.835], [4.021, 1.875, 10.07], [6.595, 10.2, 10.461], [6.106, 2.067, 2.467], [0.857, 2.997, 4.774], [8.715, 7.182, 7.07], [10.065, 2.023, 7.643], [6.431, 7.844, 2.598], [6.415, 8.954, 5.274], [8.435, 2.074, 10.521], [8.195, 0.603, 4.852], [5.527, 8.762, 8.046]]}}, "run_times": ["melt and quench on the learned potential PET-MAD-S 1.6 (with VASP's single points, to correct its pressure), 6 runs (96 to 103 atoms): 7,635 to 8,369 s each on 4 vCPUs (AMD EPYC).", "r²SCAN+rVV10 relaxation in VASP, 6 runs (96 to 103 atoms): 382 to 4,881 s each on 16 vCPUs (AMD EPYC, Intel Xeon).", "r²SCAN response to a field in VASP, 4 runs (96 to 100 atoms): 1,970 to 2,604 s each on 16 vCPUs (AMD EPYC, Intel Xeon).", "r²SCAN+rVV10 force constants in VASP, 4 runs (96 to 100 atoms): 561 to 4,580 s each on 16 vCPUs (AMD EPYC, Intel Xeon).", "r²SCAN+rVV10 elastic constants in VASP, 5 runs (96 to 103 atoms): 1,435 to 2,971 s each on 16 vCPUs (AMD EPYC, Intel Xeon).", "HSE06 levels in VASP, 4 runs (96 to 100 atoms): 334 to 382 s each on 16 vCPUs (AMD EPYC, Intel Xeon).", "r²SCAN optical spectrum in VASP, 4 runs (96 to 100 atoms): 488 to 1,977 s each on 16 vCPUs (AMD EPYC, Intel Xeon).", "r²SCAN+rVV10 elastic constants in VASP, with no result: 1,617 s on 16 vCPUs (AMD EPYC)."]}